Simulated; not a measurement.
{"formula": "Li7P3S11", "space_group": "P-1", "property": "elastic stiffness", "method": {"name": "r²SCAN, from the stresses under strains of about 1% with the atoms relaxed, at 0 K", "program": "dft", "known_error": "In our tests of r²SCAN on semiconductors and insulators without moments, the bulk modulus was typically 6% from the measured one (167 crystals), and the shear modulus 4%, mostly too high (57)."}, "notes": ["The constants are the independent ones, in Voigt's notation, with x along a and y in the plane of a and b.", "The first three moduli are a polycrystal's, as Hill's means of Reuss's and Voigt's bounds, and they give the sound speeds and the Debye temperature. The hydrostatic bulk modulus is a single crystal's, in the limit of zero pressure. The minimum conductivity is Cahill's estimate of what vibrations alone would carry in the same solid fully disordered, at high temperature, and isn't the crystal's.", "An elastically stable crystal can still have unstable vibrations.", "The remaining notes are on the crystal's structure and ground state.", "The gap in r²SCAN is typically 20 to 30% too narrow, by our tests."], "caution": "The crystal's structure or ground state is in some doubt; see the notes after the results.", "structure": {"cell": {"a": 6.293, "b": 12.198, "c": 12.516, "alpha": 107.63, "beta": 102.67, "gamma": 102.26}, "sites": [["Li", "2i", 0.0892, 0.2944, 0.2966], ["Li", "2i", 0.1497, 0.6068, 0.8834], ["Li", "2i", 0.2004, 0.0328, 0.7497], ["Li", "2i", 0.2586, 0.3318, 0.9048], ["Li", "2i", 0.3063, 0.8168, 0.2961], ["Li", "2i", 0.3067, 0.6767, 0.504], ["Li", "2i", 0.4067, 0.1344, 0.1171], ["P", "2i", 0.1443, 0.8331, 0.0578], ["P", "2i", 0.1775, 0.2222, 0.5489], ["P", "2i", 0.5262, 0.5277, 0.7259], ["S", "2i", 0.0843, 0.1895, 0.6827], ["S", "2i", 0.0919, 0.8228, 0.598], ["S", "2i", 0.1457, 0.6758, 0.0856], ["S", "2i", 0.2022, 0.8201, 0.9003], ["S", "2i", 0.1852, 0.5119, 0.2976], ["S", "2i", 0.1672, 0.1403, 0.9442], ["S", "2i", 0.2465, 0.4115, 0.5755], ["S", "2i", 0.3872, 0.9709, 0.1985], ["S", "2i", 0.5181, 0.6857, 0.703], ["S", "2i", 0.4661, 0.5216, 0.8759], ["S", "2i", 0.4321, 0.1574, 0.5164]], "relaxed_in": "r²SCAN", "starting_structure": "a calculated one from the Materials Project"}, "values": {"bulk_modulus_GPa": 25.1, "shear_modulus_GPa": 10.8, "young_modulus_GPa": 28.3, "poisson_ratio": 0.31, "elastically_stable": true, "elastic_constants_GPa": {"C11": 36.6, "C12": 18.5, "C13": 19.4, "C22": 30.1, "C23": 19.4, "C33": 50.8, "C44": 13.7, "C55": 14.8, "C66": 10.5, "C14": 1.2, "C15": -2.5, "C16": -0.6, "C24": -1.4, "C25": 2.6, "C26": 1.3, "C34": -3.2, "C35": -1.6, "C36": 2.3, "C45": 3.0, "C46": 1.3, "C56": -2.3}, "density_g_per_cm3": 1.93, "hydrostatic_bulk_modulus_GPa": 24.4, "bulk_modulus_bounds_GPa": [24.4, 25.8], "shear_modulus_bounds_GPa": [9.8, 11.8], "universal_anisotropy_index": 1.1, "bulk_over_shear_modulus": 2.33, "young_moduli_along_x_y_z_GPa": [21.4, 16.7, 34.9], "linear_compressibilities_along_x_y_z_per_TPa": [12.2, 21.7, 7.09], "longitudinal_sound_speed_km_per_s": 4.53, "transverse_sound_speed_km_per_s": 2.37, "mean_sound_speed_km_per_s": 2.65, "debye_temperature_K": 289, "minimum_lattice_thermal_conductivity_W_per_m_K": 0.69}, "ground_state": {"method": "r²SCAN", "program": "dft", "energy_above_hull_meV_per_atom": 26, "magnetic_order": "none"}, "notes_on_the_results": {"notes": ["The remaining notes are on the crystal's structure and ground state.", "The crystal's relaxation moved far from the starting structure."]}, "run_times": {"this_property": ["r²SCAN relaxation in a fixed cell for the elastic constants, 13 runs (42 atoms, 36 k-points): from 36 s (3 steps) to 77 s (7 steps) on 16 vCPUs (AMD EPYC), summing to 13 min."]}}